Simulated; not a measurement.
{"material": "amorphous Hf₉₂Sr₈ oxide", "family": "amorphous high-κ oxides", "design": {"base": "Hf", "second": "Sr", "second_percent": 8, "third": null, "third_percent": 0, "fourth": null, "fourth_percent": 0, "nitrogen": 0}, "nominal_atomic_percent": {"Hf": 31.51, "O": 65.75, "Sr": 2.74}, "method": "The learned potential PET-MAD-S 1.6 cooled 6 melts of about 100 atoms (starting temperature 4100 to 4400 K) at 91 to 98 K/ps, with its pressure corrected to DFT's, to 45% of their starting temperature, and then to 300 K in a few ps. r²SCAN+rVV10 then relaxed each glass's atoms and volume at 0 K. Springs kept the hot anions from pairing. So fast a quench leaves more disorder than a real glass has, and the composition may really crystallise or unmix. VASP then calculated the cells in r²SCAN+rVV10 at one k-point, without spin. A cell counts as relaxed if no force is over 0.15 eV/Å. A learned potential proposes how the ions follow a strain or a field, and directions in which it slides are pinned. That can leave one cell's modulus a fifth too high. The moduli are Voigt's averages, an upper bound. Neighbours are counted within 1.32 times the cation's usual distance to its three nearest anions, and their means are over the cations. The mean bond length averages each kind of bond's median. The formation energy is from the elements' crystals and molecules, whose runs had their own cutoff and k-meshes, with no correction. The electrons' responses are plain r²SCAN's. The spectrum is of independent electrons on a finer mesh, with the empty bands raised by HSE06's shift. Tauc's line is fitted where α is 30,000 to 200,000 per cm, and no gap is given where it ends well below the cells' lowest transitions. The index is at 633 nm, from ε∞ in a finite field, with that spectrum's dispersion.", "check_against_measurements": {"summary": "Against measurements on dense films and bulk glasses of oxides and oxynitrides, this method's mean error, and its root-mean-square error in a change, were: density 1% low and 5% (45 cases); Young's modulus 18% low and 21% (29 cases); index 1% high and 3% (34 cases); dielectric constant κ 3% low and 37% (76 cases); Tauc gap 13% low and 23% (31 cases, and 1 with no value). Over amorphous materials of all sorts, they were 1% high and 2% for 50 bond lengths, and 1% high and 13% for 53 coordination numbers. No formation energy or thermal conductivity was compared.", "properties": {"density": {"bar": "met", "least_change_taken_as_resolved": "12%"}, "Young's modulus": {"bar": "missed, with an error in a change of 21% (23% among films), against a bar of 11% and 64% for predicting no change", "least_change_taken_as_resolved": "26%"}, "refractive index": {"bar": "missed, with an error in a change of 4.1% among films, against a bar of 3.5% and 19% for predicting no change", "least_change_taken_as_resolved": "7%"}, "dielectric constant κ": {"bar": "missed, with an error in a change of 37% (45% among films), against a bar of 15% and 90% for predicting no change", "least_change_taken_as_resolved": "57%"}, "Tauc gap": {"bar": "missed, with an error in a change of 23%, against a bar of 9% and 39% for predicting no change", "least_change_taken_as_resolved": "26%"}, "mean bond length": {"bar": "missed, with an error in a change of 2.7% among films, against a bar of 2% and 22% for predicting no change", "least_change_taken_as_resolved": "4%"}, "mean coordination number": {"bar": "missed, with an error in a change of 13% (15% among films), against a bar of 10% and 69% for predicting no change", "least_change_taken_as_resolved": "17%"}}}, "density_g_per_cm3": {"mean": 8.962, "standard_error": 0.145, "cells": 6}, "youngs_modulus_gpa": {"mean": 140.699, "standard_error": 8.135, "cells": 6}, "refractive_index": {"mean": 2.047, "standard_error": 0.021, "cells": 4}, "static_dielectric_constant": {"mean": 17.808, "standard_error": 1.131, "cells": 4}, "tauc_gap_ev": {"mean": 5.507, "standard_error": 0.068, "cells": 4}, "mean_coordination": {"mean": 6.405, "standard_error": 0.088, "cells": 6}, "mean_bond_length_angstrom": {"mean": 2.15, "standard_error": 0.003, "cells": 6}, "formation_energy_ev_per_atom": {"mean": -3.711, "standard_error": 0.009, "cells": 6}, "reuss_lower_bound_on_youngs_modulus_gpa": 130.529, "neighbours": {"Hf": {"O": {"number": 6.296, "median_distance_angstrom": 2.101}}, "O": {"Hf": {"number": 3.02, "median_distance_angstrom": 2.101}, "Sr": {"number": 0.312, "median_distance_angstrom": 2.625}}, "Sr": {"O": {"number": 7.688, "median_distance_angstrom": 2.625}}}, "spectrum": {"note": "Near and below the gap it includes the defect states that so fast a quench leaves.", "photon_energy_ev": [4.5, 5.0, 5.5, 6.0, 6.5, 7.0, 7.5, 8.0, 8.5], "epsilon_2": [0.0, 0.001, 0.042, 0.34, 1.206, 2.634, 4.2, 5.046, 5.361]}, "notes_on_the_results": {"remarks": ["HSE06's highest filled and lowest empty levels at Γ, which may be a defect's, lie 5.06, 5.42, 5.02, 5.60 eV apart in the cells. It puts the six levels on each side of the gap 1.09 eV further apart, on average, than r²SCAN does.", "Tauc's line is fitted to the cells' mean r²SCAN spectrum of independent electrons, raised by that much, where α is 30,000 to 200,000 cm⁻¹. α first reaches 10,000 cm⁻¹ at 5.70 eV and 100,000 cm⁻¹ at 6.35 eV.", "The cells' own indices are 2.047, 2.009, 2.105, 2.027, and those cells' mean density is 8.909 g/cm³."]}, "run_times": ["melt and quench on the learned potential PET-MAD-S 1.6 (with VASP's single points, to correct its pressure), 6 runs (99 to 102 atoms): 3,470 to 11,429 s each on 4 vCPUs (AMD EPYC, Intel Xeon).", "r²SCAN+rVV10 relaxation in VASP, 6 runs (99 to 102 atoms): 352 to 3,024 s each on 16 vCPUs (AMD EPYC, Intel Xeon).", "r²SCAN response to a field in VASP, 4 runs (99 to 102 atoms): 744 to 2,336 s each on 16 vCPUs (AMD EPYC, Intel Xeon).", "r²SCAN+rVV10 force constants in VASP, 4 runs (99 to 102 atoms): 792 to 1,250 s each on 16 vCPUs (AMD EPYC).", "r²SCAN+rVV10 elastic constants in VASP, 6 runs (99 to 102 atoms): 1,091 to 1,720 s each on 16 vCPUs (AMD EPYC, Intel Xeon).", "HSE06 levels in VASP, 4 runs (99 to 102 atoms): 174 to 356 s each on 16 vCPUs (AMD EPYC).", "r²SCAN optical spectrum in VASP, 4 runs (99 to 102 atoms): 684 to 1,121 s each on 16 vCPUs (AMD EPYC, Intel Xeon)."]}